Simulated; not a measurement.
{"formula": "TaNb7", "space_group": "I4/mmm", "property": "relaxed structure and formation energy", "method": {"name": "r²SCAN", "program": "dft", "known_error": "On alloys and other crystals with few anions or none in our tests, it missed measured formation enthalpies by 0.05 eV per atom and volumes by 1.5% on average. Its competing phases and elements may have used any of our builds. Put on one zero, their energies agreed within 0.13 meV per atom in nine of ten, but about one magnetic run in fifty ended in another state."}, "notes": ["A learned potential took the relaxation's first steps, and DFT finished it. No distortion of lower symmetry was looked for, except any that an order of spins or orbitals brings, so the crystal may be unstable against one.", "The values with spin–orbit coupling rest on a further run, with no atom moved. All the others leave it out.", "The hull is built from a list of measured and predicted phases of these elements, in the same method. Most of those were relaxed by a learned potential and then loosely by DFT, which in a few left the potential's cell as it was.", "In our tests the cohesive energies of 22 transition metals missed by 0.4 eV per atom on average, and a compound carries its elements' errors in proportion.", "The states at the Fermi level are averaged over about 0.1 eV.", "A label such as Nb1 counts that element's sites, in the structure's order.", "The formation energy is relative to bcc Ta and bcc Nb.", "Our list of phases has no other structure of this formula, so none was compared."], "values": {"formation_energy_eV_per_atom": 0.001, "energy_above_hull_meV_per_atom": 3, "cohesive_energy_eV_per_atom": 6.62, "band_gap_eV": 0.0, "states_at_fermi_level_per_eV_per_atom": 1.4, "unenhanced_sommerfeld_coefficient_mJ_per_K2_per_mol_of_atoms": 3.3, "density_g_per_cm3": 9.57, "volume_Å3_per_atom": 18.04, "magnetic_order": "none", "formation_energy_with_spin_orbit_eV_per_atom": -0.001, "band_gap_with_spin_orbit_eV": 0.0, "states_at_fermi_level_with_spin_orbit_per_eV_per_atom": 1.41, "dimensions_of_bonding": 3, "is_polar": false, "nearest_neighbours_Å": {"Nb–Nb": 2.85, "Ta–Nb": 2.86}, "neighbours": {"Ta": "14 Nb (8 at 2.86, 2 at 3.27 and 4 at 3.31 Å)", "Nb1": "10 Nb (8 at 2.86 and 2 at 3.32 Å) and 4 Ta at 3.31 Å", "Nb2": "13 Nb (8 at 2.85 to 2.87 and 5 at 3.31 to 3.32 Å) and 1 Ta at 3.27 Å", "Nb3": "12 Nb (6 at 2.85 to 2.87 and 6 at 3.29 to 3.31 Å) and 2 Ta at 2.86 Å"}, "lowest_mixture_of_other_formulas": [{"formula": "Ta3Nb13", "space_group": "Amm2", "share_of_atoms": 0.5, "formation_energy_eV_per_atom": -0.003, "structure_is_from": "Alexandria"}, {"formula": "TaNb15", "space_group": "Cmmm", "share_of_atoms": 0.5, "formation_energy_eV_per_atom": -0.001, "structure_is_by_analogy": true}], "energy_above_that_mixture_meV_per_atom": 3}, "structure": {"cell": {"a": 4.676, "c": 13.199}, "sites": [["Ta", "2a", 0, 0, 0], ["Nb", "2b", 0, 0, 0.5], ["Nb", "4e", 0, 0, 0.2481], ["Nb", "8g", 0, 0.5, 0.1253]], "relaxed_in": "r²SCAN", "before_relaxation": {"source": "a calculated one from the Alexandria database", "space_group": "I4/mmm", "cell": {"a": 4.685, "c": 13.271}, "sites": [["Ta", "2a", 0, 0, 0], ["Nb", "2b", 0, 0, 0.5], ["Nb", "4e", 0, 0, 0.2485], ["Nb", "8g", 0, 0.5, 0.1251]]}}, "notes_on_the_results": {"notes": ["The relaxed crystal is itself among the listed phases, one from Alexandria.", "No lower state came from starting with parallel or opposed spins."]}, "run_times": {"relaxation_and_ground_state": ["The learned potential PET-MAD, first guess at the structure, which DFT may not use (8 atoms): 11 s on 4 vCPUs (Intel Xeon).", "r²SCAN single point, 13 runs (8 atoms): from 6 s (243 k-points, light settings) to 38 s (243 k-points, spin-polarised, light settings) on 4 vCPUs, summing to 3.2 min.", "r²SCAN single point, 3 runs (8 atoms, 243 k-points, spin-polarised, light settings): 4 to 15 s each on 16 vCPUs, summing to 23 s.", "r²SCAN relaxation, 2 runs (8 atoms): 11 s (256 k-points, 5 steps) and 49 s (800 k-points, 4 steps) on 4 vCPUs.", "r²SCAN single point with band energies (8 atoms, 288 k-points, bands at 153 k-points): 17 s on 4 vCPUs (Intel Xeon 6975P-C).", "r²SCAN single point with density of states (8 atoms, 147 k-points, 1,176-point k-mesh for the density of states): 11 s on 4 vCPUs (AMD EPYC 9R45).", "r²SCAN+SOC single point with density of states (8 atoms, 147 k-points, 1,176-point k-mesh for the density of states): 3 s on one H100 GPU.", "Together these used 26 vCPU-minutes and 3 s of an H100."]}}